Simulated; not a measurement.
{"formula": "C3H9AsN6O4", "space_group": "P-1", "property": "surface energy and band edges", "of": {"face": "(0 1 0)", "termination": "H, with N at 0.75 Å beneath it as cut"}, "method": {"name": "r²SCAN+rVV10 on a slab, with HSE06 for the band edges that are marked so", "program": "dft", "known_error": "In our tests on ten faces, ionisation energies were on average 0.4 eV off in HSE06 and 0.8 in r²SCAN, and up to 1.1 and 1.7 too low (MgO), and seven faces' affinities 0.3 and 0.4 eV off on average, and up to 0.9 and 1.2; the surface energy is untested."}, "notes": ["Layers, chains or molecules can stay where the learned potential left them, with forces under the limit, so the outer atoms' moves are unsure.", "The cut isn't flat, but goes round some atoms.", "The slab is bare and stoichiometric. A learned potential (PET-OMat) chose its cut and starting positions, from which r²SCAN+rVV10 relaxed it, with its middle held. A reconstruction may have been missed.", "The remaining notes are on the crystal's structure and ground state.", "In a crystal of molecules, the gap in r²SCAN+rVV10 was typically 35 to 45% narrower than by G₀W₀ in our tests."], "caution": "The crystal's structure or ground state is in some doubt; see the notes after the results.", "structure": {"cell": {"a": 4.651, "b": 9.163, "c": 10.312, "alpha": 82.2, "beta": 87.79, "gamma": 82}, "sites": [["C", "2i", 0.0785, 0.3313, 0.3769], ["C", "2i", 0.057, 0.8699, 0.7152], ["C", "2i", 0.2353, 0.8148, 0.5167], ["H", "2i", -0.0608, 0.9049, 0.9018], ["H", "2i", 0.1884, 0.5244, 0.4248], ["H", "2i", 0.1521, 0.7463, 0.127], ["H", "2i", 0.1469, 0.0316, 0.8192], ["H", "2i", 0.2473, 0.2673, 0.2009], ["H", "2i", 0.3083, 0.4804, 0.2739], ["H", "2i", 0.2994, 0.5672, 0.8897], ["H", "2i", 0.3949, 0.7905, 0.3342], ["H", "2i", 0.4805, 0.0666, 0.5942], ["As", "2i", 0.3662, 0.3188, 0.9367], ["O", "2i", 0.1451, 0.1925, 0.9306], ["O", "2i", 0.1847, 0.4871, 0.8699], ["O", "2i", 0.345, 0.708, 0.1724], ["O", "2i", 0.4874, 0.3212, 0.0862], ["N", "2i", 0.105, 0.2437, 0.2795], ["N", "2i", 0.0276, 0.948, 0.815], ["N", "2i", 0.0892, 0.6967, 0.5187], ["N", "2i", 0.2334, 0.4439, 0.3642], ["N", "2i", 0.2303, 0.9018, 0.6132], ["N", "2i", 0.4021, 0.8464, 0.4123]], "relaxed_in": "r²SCAN+rVV10", "starting_structure": "a calculated one from the Materials Cloud three-dimensional crystals database, as copied in the data set Massive Atomic Diversity", "slab": {"atoms": 138, "thickness_A": 27.0, "surface_cell": {"a": 4.65, "b": 10.31, "gamma": 92.2}}}, "values": {"surface_energy_J_per_m2": 0.21, "ionisation_energy_eV": 6.09, "electron_affinity_eV": 1.51, "ionisation_energy_hse06_eV": 6.68, "electron_affinity_hse06_eV": 1.03, "gap_at_face_eV": 4.59, "tensile_surface_stress_averaged_over_directions_N_per_m": 0.0, "outer_atoms_move_out_from_slab_middle_A": {"H": -0.07}}, "ground_state": {"method": "r²SCAN+rVV10", "program": "dft", "energy_above_hull_meV_per_atom": 53, "magnetic_order": "none"}, "notes_on_the_results": {"notes": ["The cut breaks only hydrogen bonds, 4.2 H···N (2.02 Å) and 4.2 H···O (1.99 Å) per nm², for the two new faces together.", "The remaining notes are on the crystal's structure and ground state.", "The crystal's relaxation moved far from the starting structure."]}, "run_times": {"this_property": ["The learned potential PET-OMat, first guess at the structure, which DFT may not use (46 atoms): 20 s on 4 vCPUs (AMD EPYC).", "The learned potential PET-OMat, screening and relaxations of candidate slabs, 4 runs: from 3.5 min (at most 128 atoms, 1 face) to 32 min (at most 200 atoms, 10 faces) on 16 vCPUs, summing to 46 min.", "r²SCAN+rVV10 relaxation in a fixed cell, 6 runs (cell with vacuum): from 71 s (138 atoms, 8 k-points, 5 steps) to 3.0 min (230 atoms, 4 k-points, 15 steps) on 16 vCPUs (Intel Xeon), summing to 11 min.", "r²SCAN+rVV10 single point, 12 runs: from 8 s (46 atoms, 30 k-points) to 59 s (230 atoms, 4 k-points, cell with vacuum) on 16 vCPUs (Intel Xeon), summing to 5.8 min.", "r²SCAN+rVV10 single point with band energies, 5 runs: from 5 s (46 atoms, 12 k-points, bands at 1 k-point) to 3.3 min (230 atoms, 4 k-points, bands at 14 k-points, cell with vacuum) on 16 vCPUs (Intel Xeon), summing to 6.4 min.", "HSE06 single point with band energies (46 atoms, 12 k-points, bands at 4 k-points): 36 s on 16 vCPUs (Intel Xeon).", "HSE06 single point, 3 runs (cell with vacuum): from 39 s (92 atoms, 3 k-points) to 5.4 min (138 atoms, 4 k-points) on 16 vCPUs (Intel Xeon), summing to 8.3 min.", "Together these used 21 vCPU-hours.", "These runs were for 3 cuts of its faces together."]}}